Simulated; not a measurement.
{"formula": "Nb2CoGe", "space_group": "P2_1/m", "property": "Bader charges", "method": {"name": "r²SCAN, with Bader's analysis of the density", "program": "our DFT code", "known_error": "In our tests on over 100 crystals, our DFT code's and VASP's mean charges of an element differed by 0.01 e in the median, and by about 0.3 e at most, in perchlorates, where our DFT code's match a calculation with all the electrons."}, "notes": ["Sites are numbered by element in the order of the structure's list, and are given only where an element's atoms differ by 0.05 e or more.", "A Bader charge is not an oxidation state: in a salt it's usually smaller, and in an alloy it also counts how the atoms share the space.", "Our own script averages the atoms' charges, and gives any maximum of the density on a bond between two like atoms of a non-metal or metalloid to those atoms.", "Electrons between the atoms, as in an electride, count as an atom's unless the density has a maximum there.", "The remaining notes are on the crystal's structure and ground state.", "r²SCAN puts the magnetic metals Cr, Fe and Co too low in energy beside many of their compounds, so one that has been made can seem unstable, most of all where that element is among its competing phases.", "r²SCAN can give a metal moments that are too large, or that the real one lacks, and can choose the wrong order."], "caution": "The crystal's structure or ground state is in some doubt; see the notes after the results.", "structure": {"cell": {"a": 5.124, "b": 3.657, "c": 7.139, "beta": 111.12}, "sites": [["Nb", "2e", 0.2034, 0.25, 0.4197], ["Nb", "2e", 0.7334, 0.25, 0.9313], ["Co", "2e", 0.1322, 0.25, 0.8024], ["Ge", "2e", 0.6319, 0.25, 0.2899]], "relaxed_in": "r²SCAN", "starting_structure": "a calculated one from the Alexandria database"}, "values": {"mean_charges_e": {"Nb": 1.05, "Co": -1.0, "Ge": -1.11}, "charges_of_unlike_sites_e": {"Nb1": 1.03, "Nb2": 1.08}, "mean_basin_volumes_Å3": {"Nb": 14.8, "Co": 14.9, "Ge": 17.9}}, "ground_state": {"method": "r²SCAN", "program": "our DFT code", "energy_above_hull_meV_per_atom": 105, "magnetic_order": "antiferromagnetic"}, "notes_on_the_results": {"notes": ["The remaining notes are on the crystal's structure and ground state.", "In its magnetic order, a distortion shifts atoms by up to 0.02 Å, which is averaged out in the structure that is given."]}, "run_times": {"this_property": ["Our DFT code, r²SCAN single point with Bader charges, 2 runs (32 atoms, 240 k-points, spin-polarised): 7.2 to 7.4 min each on 16 vCPUs (AMD EPYC)."]}}